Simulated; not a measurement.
{"formula": "Zr2TaMn", "space_group": "P4mm", "property": "plasma frequency and Fermi velocity", "method": {"name": "r²SCAN", "program": "The DFT code and BoltzTraP2 26.3.1", "known_error": "In our tests on 28 metals, its plasma frequencies missed the measured ones by 13% in the median and were mostly too high, most of all in the magnets Fe and FeSn, at 1.7 and 2.6 times the measured."}, "notes": ["BoltzTraP2 interpolated the bands from 252 irreducible k-points. The sums over the Fermi surface are at 300 K, without spin–orbit coupling. The plasma frequency is Drude's, unscreened. All electrons are taken to have one mean free path λ, which isn't calculated. Correlations that make electrons heavier are left out."], "structure": {"cell": {"a": 3.138, "c": 7.454}, "sites": [["Zr", "1a", 0, 0, 0], ["Zr", "1b", 0.5, 0.5, 0.3089], ["Ta", "1a", 0, 0, 0.5896], ["Mn", "1b", 0.5, 0.5, 0.7733]], "relaxed_in": "r²SCAN", "starting_structure": "a calculated one from the Alexandria database"}, "values": {"plasma_frequency_eV": 4.24, "rms_fermi_velocity_1e5_m_per_s": 3.48, "resistivity_times_mean_free_path_1e-16_ohm_m2": 10.1, "lowest_plasma_frequency_eV": 3.57, "highest_plasma_frequency_eV": 4.54, "resistivity_times_mean_free_path_along_best_axis_1e-16_ohm_m2": 8.87, "resistivity_times_mean_free_path_along_worst_axis_1e-16_ohm_m2": 14.2}, "ground_state": {"method": "r²SCAN", "program": "dft", "energy_above_hull_meV_per_atom": 146, "magnetic_order": "none"}, "notes_on_the_results": {"notes": ["The plasma frequency is 4.54 eV in the ab plane and 3.57 along c, with a root mean square of 4.24. On their own k-mesh, these sums have 1.04 states per eV and atom at the Fermi level.", "The resistivity times λ is 8.87 × 10⁻¹⁶ Ω m² in the ab plane and 14.2 along c, with a harmonic mean of 10.1."]}, "run_times": {"this_property": ["r²SCAN single point with band energies, 3 runs (4 atoms, 588 k-points): from 11 s (bands at 105 k-points) to 22 s (bands at 320 k-points) on 4 vCPUs (Intel Xeon), summing to 49 s.", "BoltzTraP2, band interpolation and Boltzmann transport, 2 runs (4 atoms, 5 bands): 3 s (105 irreducible k-points) and 3 s (252 irreducible k-points) on 4 vCPUs (AMD EPYC).", "Together these used 3.7 vCPU-minutes."]}}